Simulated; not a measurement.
{"formula": "Pd13Ge2", "space_group": "P-1", "property": "Bader charges", "method": {"name": "r²SCAN, with Bader's analysis of the density", "program": "our DFT code", "known_error": "In our tests on over 100 crystals, our DFT code's and VASP's mean charges of an element differed by 0.01 e in the median, and by about 0.3 e at most, in perchlorates, where our DFT code's match a calculation with all the electrons."}, "notes": ["Sites are numbered by element in the order of the structure's list, and are given only where an element's atoms differ by 0.05 e or more.", "A Bader charge is not an oxidation state: in a salt it's usually smaller, and in an alloy it also counts how the atoms share the space.", "Our own script averages the atoms' charges, and gives any maximum of the density on a bond between two like atoms of a non-metal or metalloid to those atoms.", "Electrons between the atoms, as in an electride, count as an atom's unless the density has a maximum there."], "structure": {"cell": {"a": 5.027, "b": 6.525, "c": 7.48, "alpha": 69.4, "beta": 78.65, "gamma": 80.85}, "sites": [["Pd", "1a", 0, 0, 0], ["Pd", "2i", 0.054, 0.4179, 0.7069], ["Pd", "2i", 0.2144, 0.1801, 0.2214], ["Pd", "2i", 0.252, 0.5949, 0.9465], ["Pd", "2i", 0.2759, 0.0005, 0.6457], ["Pd", "2i", 0.4432, 0.3889, 0.3932], ["Pd", "2i", 0.4797, 0.8021, 0.1409], ["Ge", "2i", 0.1614, 0.7846, 0.4466]], "relaxed_in": "r²SCAN", "starting_structure": "a calculated one from the Alexandria database"}, "values": {"mean_charges_e": {"Pd": -0.1, "Ge": 0.64}, "charges_of_unlike_sites_e": {"Pd1": -0.04, "Pd2": -0.13, "Pd3": -0.1, "Pd4": -0.05, "Pd5": -0.13, "Pd6": -0.11, "Pd7": -0.1}, "mean_basin_volumes_Å3": {"Pd": 15.4, "Ge": 12.0}}, "ground_state": {"method": "r²SCAN", "program": "our DFT code", "energy_above_hull_meV_per_atom": 32, "magnetic_order": "none"}, "run_times": {"this_property": ["Our DFT code, r²SCAN single point with Bader charges (15 atoms, 420 k-points): 59 s on 16 vCPUs (AMD EPYC)."]}}